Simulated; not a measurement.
{"series": "surface segregation, as the crystal changes (dopant: Sn; face: (001)-2×1; cover: none)", "what_changes": "the crystal", "about": "These values are gathered from the members' own records, and the series may have further members that aren't given here. A pair of members is compared in the methods that have both. The methods disagree on it if two put it in opposite orders, each by more than any stated margin, and it's otherwise too close to tell if one is within that margin. Signs are counted likewise. A percentage is null where the mean size is within the margin. Agreement between methods doesn't show that they're right.", "quantities": [{"quantity": "the segregation energy from a deep layer to the lowest site in the outermost layer of the atoms that it replaces, with any cover left in place, in eV", "methods_and_checks": ["Plane-wave PAW DFT on slabs in the DFT code, with no zero-point terms. The structures were relaxed with r²SCAN+rVV10, and any other method is a single point on those. This sort of step missed our check against measurements. Against 6 measured segregation enthalpies on Si(001) and Ge(001), r²SCAN+rVV10 was off by 0.29 eV on average (53% of their mean size), and too low in 4. On the same structures the error was 0.30 eV (53%) in HSE06-D3(BJ), 0.26 eV (47%) in rev-vdW-DF2, 0.28 eV (51%) in RPBE. Of 9 differences over 0.3 eV between those cases, r²SCAN+rVV10 had the right sign in 8, and was off by 0.39 eV (72%) on average. The references are all one laboratory's, from growth that may not have reached equilibrium, and no compound was checked. RPBE has no dispersion term, so can put a state that dispersion binds, as it does a large adsorbed molecule, far too high. The methods' agreement is therefore also counted without it. "], "members": [{"member": "Ge, in a cell of four dimers", "r²SCAN+rVV10": -0.49, "HSE06-D3(BJ)": -0.44, "rev-vdW-DF2": -0.49, "RPBE": -0.51}, {"member": "Si", "r²SCAN+rVV10": -0.99, "HSE06-D3(BJ)": -0.91, "rev-vdW-DF2": -1.08, "RPBE": -1.1}, {"member": "diamond", "note": "Its own record lists a doubt.", "r²SCAN+rVV10": -13.02, "HSE06-D3(BJ)": -12.19, "rev-vdW-DF2": -12.6, "RPBE": -12.91, "ωB97M-V": -12.01}], "agreement": {"margin": 0.03, "all methods but RPBE": {"on_each_member's_sign": {"agree": 3, "disagree": 0}, "on_each_pair's_order": {"agree": 3, "disagree": 0}}, "all methods": {"on_each_member's_sign": {"agree": 3, "disagree": 0}, "on_each_pair's_order": {"agree": 3, "disagree": 0}}, "HSE06-D3(BJ) against r²SCAN+rVV10": {"on_each_member's_sign": {"agree": 3, "disagree": 0}, "on_each_pair's_order": {"agree": 3, "disagree": 0}, "mean_difference": 0.32, "mean_absolute_difference_as_percent_of_the_mean_size": 6.6, "mean_absolute_difference_in_changes_between_members_as_percent_of_their_mean_size": 6.2}, "rev-vdW-DF2 against r²SCAN+rVV10": {"on_each_member's_sign": {"agree": 3, "disagree": 0}, "on_each_pair's_order": {"agree": 3, "disagree": 0}, "mean_difference": 0.11, "mean_absolute_difference_as_percent_of_the_mean_size": 3.5, "mean_absolute_difference_in_changes_between_members_as_percent_of_their_mean_size": 4.1}, "RPBE against r²SCAN+rVV10": {"on_each_member's_sign": {"agree": 3, "disagree": 0}, "on_each_pair's_order": {"agree": 3, "disagree": 0}, "mean_difference": -0.00667, "mean_absolute_difference_as_percent_of_the_mean_size": 1.7, "mean_absolute_difference_in_changes_between_members_as_percent_of_their_mean_size": 1.8}}}, {"quantity": "the segregation energy from a deep layer to the lowest site in the second outermost layer of the atoms that it replaces, with any cover left in place, in eV", "methods_and_checks": ["Plane-wave PAW DFT on slabs in the DFT code, with no zero-point terms. The structures were relaxed with r²SCAN+rVV10, and any other method is a single point on those. This sort of step missed our check against measurements. Against 6 measured segregation enthalpies on Si(001) and Ge(001), r²SCAN+rVV10 was off by 0.29 eV on average (53% of their mean size), and too low in 4. On the same structures the error was 0.30 eV (53%) in HSE06-D3(BJ), 0.26 eV (47%) in rev-vdW-DF2, 0.28 eV (51%) in RPBE. Of 9 differences over 0.3 eV between those cases, r²SCAN+rVV10 had the right sign in 8, and was off by 0.39 eV (72%) on average. The references are all one laboratory's, from growth that may not have reached equilibrium, and no compound was checked. RPBE has no dispersion term, so can put a state that dispersion binds, as it does a large adsorbed molecule, far too high. The methods' agreement is therefore also counted without it. "], "members": [{"member": "Ge, in a cell of four dimers", "r²SCAN+rVV10": -0.22, "HSE06-D3(BJ)": -0.18, "rev-vdW-DF2": -0.22, "RPBE": -0.21}, {"member": "Si", "r²SCAN+rVV10": -0.3, "HSE06-D3(BJ)": -0.26, "rev-vdW-DF2": -0.34, "RPBE": -0.34}, {"member": "diamond", "note": "Other bonds changed too, so its value isn't this step's."}], "agreement": {"margin": 0.03, "all methods but RPBE": {"on_each_member's_sign": {"agree": 2, "disagree": 0}, "on_each_pair's_order": {"agree": 1, "disagree": 0}}, "all methods": {"on_each_member's_sign": {"agree": 2, "disagree": 0}, "on_each_pair's_order": {"agree": 1, "disagree": 0}}, "HSE06-D3(BJ) against r²SCAN+rVV10": {"on_each_member's_sign": {"agree": 2, "disagree": 0}, "on_each_pair's_order": {"agree": 1, "disagree": 0}, "mean_difference": 0.04, "mean_absolute_difference_as_percent_of_the_mean_size": 15.4, "mean_absolute_difference_in_changes_between_members_as_percent_of_their_mean_size": 0.0}, "rev-vdW-DF2 against r²SCAN+rVV10": {"on_each_member's_sign": {"agree": 2, "disagree": 0}, "on_each_pair's_order": {"agree": 1, "disagree": 0}, "mean_difference": -0.02, "mean_absolute_difference_as_percent_of_the_mean_size": 7.7, "mean_absolute_difference_in_changes_between_members_as_percent_of_their_mean_size": 50.0}, "RPBE against r²SCAN+rVV10": {"on_each_member's_sign": {"agree": 2, "disagree": 0}, "on_each_pair's_order": {"agree": 1, "disagree": 0}, "mean_difference": -0.015, "mean_absolute_difference_as_percent_of_the_mean_size": 9.6, "mean_absolute_difference_in_changes_between_members_as_percent_of_their_mean_size": 62.5}}}]}